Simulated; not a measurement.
{"material": "amorphous Si₀.₇Nd₀.₃O₁.₈₅ on 4H-SiC", "family": "amorphous insulators on GaN and silicon carbide", "design": {"channel": "4H-SiC", "host": "Si", "guest": "Nd", "share": 0.3, "nitrogen": 0}, "what": "one periodic stack of amorphous Si₀.₇Nd₀.₃O₁.₈₅ and 4H-SiC(0001), with two interfaces", "formula": "Nd10C120H24O75Si144", "method": "Quenched from the melt with the learned potential PET-MAD, and partly relaxed in r²SCAN (our DFT code) with the channel's inner planes held. The barriers use this stack's line-up, HSE06 edges for the channel, and dielectric-dependent PBE0 edges for the vibrating glass. The channel is two mirrored halves, whose backs are capped with hydrogen and face each other across a gap.", "check_against_measurements": {"summary": "Barriers for holes were compared with 18 photoemission values from three groups, mostly of simple oxides on GaN. A change of insulator within one group's values was 0.63 eV off, against 1.03 eV for predicting no change, but among the metal oxides alone it was hardly better than predicting no change. Barriers for electrons failed the same check (1.6 eV off, no better than no change), and oxynitrides, the interface's own dipole and the other properties are unchecked.", "properties": {"barrier for holes": {"bar": "missed, with an error in a change of 0.63 eV, where 0.5 was allowed and predicting no change gives 1.03", "least_change_taken_as_resolved": "0.65 eV"}}, "failed": {"barrier for electrons": "an error in a change of 1.63 eV, against a bar of 0.50 and 1.60 for predicting no change"}}, "known_limit": "Against 12 measured cases on GaN and SiC, ten of this method's conduction edges were within about 0.8 eV, as often high as low. MgO's was about 3 eV too low, and that of an oxide of Al and Ti 1.5 eV too high. So a change in the barrier for electrons between insulators was no better than predicting none. Where our DFT code holds a lanthanide's 4f shell in the core, it uses pslibrary's PAW files with an added f projector. That projector was set by agreement with VASP, so a repeat in VASP isn't wholly independent.", "caveats": ["The learned potential treated Nd as La. DFT has Nd with its 4f shell in the core, so the edges leave out any 4f levels.", "By our own rule, a cell is partly crystallised if its cations' strongest Bragg peak is over half a perfect crystal's. Glassy ones have 0.15 to 0.4 of it, and some lie between.", "The hybrid's gaps of these glasses can miss those of real films by about 2 eV either way. Silica's is 9.9 eV against a measured 8.9 (Afanas'ev and Stesmans, 2000), and MgO's barriers on GaN are 2.3 eV for holes and 0.1 for electrons, against a measured 1.2 and 2.8 (Supardan and colleagues, 2019)."], "against_photoemission": "This very pair wasn't compared. In the check's SiO₂ on 4H-SiC, the insulator's conduction edge over the channel's valence edge is 0.13 eV above one group's measured value, and the barrier for holes is 0.88 eV above one group's measured value. This design may miss by another amount.", "quench_ps": 13.8, "partly_crystallised": false, "strongest_bragg_peak_of_the_cations": 0.208, "barriers_ev": {"electrons": 2.334, "holes": 2.322}, "r2scan_gap_at_one_k_point_ev": 2.901, "largest_force_left_ev_angstrom": 0.09, "structure_from_learned_potential": {"lattice_angstrom": [[9.228, 5.328, 0.0], [-9.228, 5.328, 0.0], [0.0, 0.0, 46.135]], "sites_fractional": [["Si", 0.9938, 0.4955, 0.5955], ["Si", 0.1643, 0.8327, 0.5924], ["Si", 0.0018, 0.0007, 0.5931], ["Si", 0.1685, 0.3342, 0.5926], ["Si", 0.3319, 0.6629, 0.5943], ["Si", 0.3307, 0.1656, 0.5921], ["Si", 0.4989, 0.5012, 0.5932], ["Si", 0.6683, 0.8394, 0.5952], ["Si", 0.4938, 1.0, 0.5937], ["Si", 0.6677, 0.3326, 0.5943], ["Si", 0.8335, 0.673, 0.5941], ["Si", 0.8314, 0.1613, 0.5938], ["C", 0.1634, 0.6626, 0.5819], ["C", 0.3306, 0.9995, 0.5786], ["C", 0.1673, 0.1688, 0.5792], ["C", 0.3333, 0.5003, 0.579], ["C", 0.4977, 0.8335, 0.5817], ["C", 0.5009, 0.3338, 0.5812], ["C", 0.6656, 0.6699, 0.5814], ["C", 0.8333, 0.9988, 0.5796], ["C", 0.6648, 0.1649, 0.5808], ["C", 0.832, 0.5024, 0.5812], ["C", 0.9993, 0.8327, 0.5795], ["C", 0.9982, 0.3319, 0.5813], ["Si", 0.1658, 0.6654, 0.5399], ["Si", 0.3329, 0.9999, 0.5386], ["Si", 0.1667, 0.1671, 0.5388], ["Si", 0.3333, 0.5001, 0.5388], ["Si", 0.4996, 0.8333, 0.5399], ["Si", 0.5004, 0.3335, 0.5395], ["Si", 0.6667, 0.6678, 0.5397], ["Si", 0.833, 0.9996, 0.5392], ["Si", 0.6661, 0.1661, 0.5396], ["Si", 0.8334, 0.5007, 0.5398], ["Si", 0.9996, 0.833, 0.539], ["Si", 0.9996, 0.3331, 0.5397], ["C", 0.1667, 0.5, 0.5259], ["C", 0.3333, 0.8333, 0.5259], ["C", 0.1667, 1.0, 0.5259], ["C", 0.3333, 0.3333, 0.5259], ["C", 0.5, 0.6667, 0.5259], ["C", 0.5, 0.1667, 0.5259], ["C", 0.6667, 0.5, 0.5259], ["C", 0.8333, 0.8333, 0.5259], ["C", 0.6667, 1.0, 0.5259], ["C", 0.8333, 0.3333, 0.5259], ["C", 0.0, 0.6667, 0.5259], ["C", 0.0, 0.1667, 0.5259], ["Si", 0.1667, 0.5, 0.4848], ["Si", 0.3333, 0.8333, 0.4848], ["Si", 0.1667, 1.0, 0.4848], ["Si", 0.3333, 0.3333, 0.4848], ["Si", 0.5, 0.6667, 0.4848], ["Si", 0.5, 0.1667, 0.4848], ["Si", 0.6667, 0.5, 0.4848], ["Si", 0.8333, 0.8333, 0.4848], ["Si", 0.6667, 1.0, 0.4848], ["Si", 0.8333, 0.3333, 0.4848], ["Si", 0.0, 0.6667, 0.4848], ["Si", 0.0, 0.1667, 0.4848], ["C", 0.1667, 0.6667, 0.4712], ["C", 0.3333, 0.0, 0.4712], ["C", 0.1667, 0.1667, 0.4712], ["C", 0.3333, 0.5, 0.4712], ["C", 0.5, 0.8333, 0.4712], ["C", 0.5, 0.3333, 0.4712], ["C", 0.6667, 0.6667, 0.4712], ["C", 0.8333, 0.0, 0.4712], ["C", 0.6667, 0.1667, 0.4712], ["C", 0.8333, 0.5, 0.4712], ["C", 0.0, 0.8333, 0.4712], ["C", 0.0, 0.3333, 0.4712], ["Si", 0.1667, 0.6667, 0.4303], ["Si", 0.3333, 0.0, 0.4303], ["Si", 0.1667, 0.1667, 0.4303], ["Si", 0.3333, 0.5, 0.4303], ["Si", 0.5, 0.8333, 0.4303], ["Si", 0.5, 0.3333, 0.4303], ["Si", 0.6667, 0.6667, 0.4303], ["Si", 0.8333, 0.0, 0.4303], ["Si", 0.6667, 0.1667, 0.4303], ["Si", 0.8333, 0.5, 0.4303], ["Si", 0.0, 0.8333, 0.4303], ["Si", 0.0, 0.3333, 0.4303], ["C", 1.0, 0.5, 0.4167], ["C", 0.1667, 0.8333, 0.4167], ["C", 0.0, 0.0, 0.4167], ["C", 0.1667, 0.3333, 0.4167], ["C", 0.3333, 0.6667, 0.4167], ["C", 0.3333, 0.1667, 0.4167], ["C", 0.5, 0.5, 0.4167], ["C", 0.6667, 0.8333, 0.4167], ["C", 0.5, 1.0, 0.4167], ["C", 0.6667, 0.3333, 0.4167], ["C", 0.8333, 0.6667, 0.4167], ["C", 0.8333, 0.1667, 0.4167], ["Si", 1.0, 0.5, 0.3757], ["Si", 0.1667, 0.8333, 0.3757], ["Si", 0.0, 0.0, 0.3757], ["Si", 0.1667, 0.3333, 0.3757], ["Si", 0.3333, 0.6667, 0.3757], ["Si", 0.3333, 0.1667, 0.3757], ["Si", 0.5, 0.5, 0.3757], ["Si", 0.6667, 0.8333, 0.3757], ["Si", 0.5, 1.0, 0.3757], ["Si", 0.6667, 0.3333, 0.3757], ["Si", 0.8333, 0.6667, 0.3757], ["Si", 0.8333, 0.1667, 0.3757], ["C", 0.1667, 0.6667, 0.362], ["C", 0.3333, 0.0, 0.362], ["C", 0.1667, 0.1667, 0.362], ["C", 0.3333, 0.5, 0.362], ["C", 0.5, 0.8333, 0.362], ["C", 0.5, 0.3333, 0.362], ["C", 0.6667, 0.6667, 0.362], ["C", 0.8333, 0.0, 0.362], ["C", 0.6667, 0.1667, 0.362], ["C", 0.8333, 0.5, 0.362], ["C", 0.0, 0.8333, 0.362], ["C", 0.0, 0.3333, 0.362], ["H", 0.1667, 0.6667, 0.3388], ["H", 0.3333, 0.0, 0.3388], ["H", 0.1667, 0.1667, 0.3388], ["H", 0.3333, 0.5, 0.3388], ["H", 0.5, 0.8333, 0.3388], ["H", 0.5, 0.3333, 0.3388], ["H", 0.6667, 0.6667, 0.3388], ["H", 0.8333, 0.0, 0.3388], ["H", 0.6667, 0.1667, 0.3388], ["H", 0.8333, 0.5, 0.3388], ["H", 0.0, 0.8333, 0.3388], ["H", 0.0, 0.3333, 0.3388], ["Si", 0.9999, 0.4991, 0.9997], ["Si", 0.174, 0.8365, 0.9995], ["Si", 0.0021, 0.0027, 0.002], ["Si", 0.1756, 0.3398, 0.9976], ["Si", 0.3296, 0.6707, 0.9994], ["Si", 0.3366, 0.1685, 0.0017], ["Si", 0.5002, 0.5066, 0.9987], ["Si", 0.6707, 0.8374, 0.0005], ["Si", 0.5056, 0.0064, 0.0012], ["Si", 0.6686, 0.3377, 0.0015], ["Si", 0.8401, 0.6706, 0.9977], ["Si", 0.8381, 0.1699, 0.0013], ["C", 0.1653, 0.6683, 0.0139], ["C", 0.3372, 0.0023, 0.0145], ["C", 0.1702, 0.1708, 0.0129], ["C", 0.3352, 0.5062, 0.013], ["C", 0.5015, 0.8362, 0.0125], ["C", 0.5013, 0.3388, 0.0137], ["C", 0.6704, 0.6693, 0.0121], ["C", 0.8356, 0.0024, 0.0152], ["C", 0.6716, 0.1718, 0.0143], ["C", 0.8344, 0.5027, 0.0134], ["C", 0.0058, 0.8368, 0.0128], ["C", 0.0064, 0.3349, 0.0129], ["Si", 0.1662, 0.6668, 0.0546], ["Si", 0.3336, 0.9999, 0.0551], ["Si", 0.1672, 0.1679, 0.0545], ["Si", 0.3332, 0.5011, 0.0542], ["Si", 0.4999, 0.8335, 0.0544], ["Si", 0.5004, 0.3349, 0.0547], ["Si", 0.6673, 0.6667, 0.0539], ["Si", 0.8336, 0.0002, 0.0554], ["Si", 0.6677, 0.1676, 0.0552], ["Si", 0.8334, 0.5007, 0.0544], ["Si", 0.0009, 0.8333, 0.0543], ["Si", 0.0018, 0.3338, 0.0542], ["C", 0.1667, 0.5, 0.0681], ["C", 0.3333, 0.8333, 0.0681], ["C", 0.1667, 1.0, 0.0681], ["C", 0.3333, 0.3333, 0.0681], ["C", 0.5, 0.6667, 0.0681], ["C", 0.5, 0.1667, 0.0681], ["C", 0.6667, 0.5, 0.0681], ["C", 0.8333, 0.8333, 0.0681], ["C", 0.6667, 1.0, 0.0681], ["C", 0.8333, 0.3333, 0.0681], ["C", 0.0, 0.6667, 0.0681], ["C", 0.0, 0.1667, 0.0681], ["Si", 0.1667, 0.5, 0.1092], ["Si", 0.3333, 0.8333, 0.1092], ["Si", 0.1667, 1.0, 0.1092], ["Si", 0.3333, 0.3333, 0.1092], ["Si", 0.5, 0.6667, 0.1092], ["Si", 0.5, 0.1667, 0.1092], ["Si", 0.6667, 0.5, 0.1092], ["Si", 0.8333, 0.8333, 0.1092], ["Si", 0.6667, 1.0, 0.1092], ["Si", 0.8333, 0.3333, 0.1092], ["Si", 0.0, 0.6667, 0.1092], ["Si", 0.0, 0.1667, 0.1092], ["C", 0.1667, 0.6667, 0.1228], ["C", 0.3333, 0.0, 0.1228], ["C", 0.1667, 0.1667, 0.1228], ["C", 0.3333, 0.5, 0.1228], ["C", 0.5, 0.8333, 0.1228], ["C", 0.5, 0.3333, 0.1228], ["C", 0.6667, 0.6667, 0.1228], ["C", 0.8333, 0.0, 0.1228], ["C", 0.6667, 0.1667, 0.1228], ["C", 0.8333, 0.5, 0.1228], ["C", 0.0, 0.8333, 0.1228], ["C", 0.0, 0.3333, 0.1228], ["Si", 0.1667, 0.6667, 0.1637], ["Si", 0.3333, 0.0, 0.1637], ["Si", 0.1667, 0.1667, 0.1637], ["Si", 0.3333, 0.5, 0.1637], ["Si", 0.5, 0.8333, 0.1637], ["Si", 0.5, 0.3333, 0.1637], ["Si", 0.6667, 0.6667, 0.1637], ["Si", 0.8333, 0.0, 0.1637], ["Si", 0.6667, 0.1667, 0.1637], ["Si", 0.8333, 0.5, 0.1637], ["Si", 0.0, 0.8333, 0.1637], ["Si", 0.0, 0.3333, 0.1637], ["C", 1.0, 0.5, 0.1773], ["C", 0.1667, 0.8333, 0.1773], ["C", 0.0, 0.0, 0.1773], ["C", 0.1667, 0.3333, 0.1773], ["C", 0.3333, 0.6667, 0.1773], ["C", 0.3333, 0.1667, 0.1773], ["C", 0.5, 0.5, 0.1773], ["C", 0.6667, 0.8333, 0.1773], ["C", 0.5, 1.0, 0.1773], ["C", 0.6667, 0.3333, 0.1773], ["C", 0.8333, 0.6667, 0.1773], ["C", 0.8333, 0.1667, 0.1773], ["Si", 1.0, 0.5, 0.2183], ["Si", 0.1667, 0.8333, 0.2183], ["Si", 0.0, 0.0, 0.2183], ["Si", 0.1667, 0.3333, 0.2183], ["Si", 0.3333, 0.6667, 0.2183], ["Si", 0.3333, 0.1667, 0.2183], ["Si", 0.5, 0.5, 0.2183], ["Si", 0.6667, 0.8333, 0.2183], ["Si", 0.5, 1.0, 0.2183], ["Si", 0.6667, 0.3333, 0.2183], ["Si", 0.8333, 0.6667, 0.2183], ["Si", 0.8333, 0.1667, 0.2183], ["C", 0.1667, 0.6667, 0.232], ["C", 0.3333, 0.0, 0.232], ["C", 0.1667, 0.1667, 0.232], ["C", 0.3333, 0.5, 0.232], ["C", 0.5, 0.8333, 0.232], ["C", 0.5, 0.3333, 0.232], ["C", 0.6667, 0.6667, 0.232], ["C", 0.8333, 0.0, 0.232], ["C", 0.6667, 0.1667, 0.232], ["C", 0.8333, 0.5, 0.232], ["C", 0.0, 0.8333, 0.232], ["C", 0.0, 0.3333, 0.232], ["H", 0.1667, 0.6667, 0.2552], ["H", 0.3333, 0.0, 0.2552], ["H", 0.1667, 0.1667, 0.2552], ["H", 0.3333, 0.5, 0.2552], ["H", 0.5, 0.8333, 0.2552], ["H", 0.5, 0.3333, 0.2552], ["H", 0.6667, 0.6667, 0.2552], ["H", 0.8333, 0.0, 0.2552], ["H", 0.6667, 0.1667, 0.2552], ["H", 0.8333, 0.5, 0.2552], ["H", 0.0, 0.8333, 0.2552], ["H", 0.0, 0.3333, 0.2552], ["O", 0.7622, 0.0324, 0.7696], ["O", 0.1114, 0.6817, 0.9202], ["O", 0.7226, 0.7823, 0.7776], ["Si", 0.8282, 0.6787, 0.6639], ["O", 0.2365, 0.681, 0.8022], ["O", 0.8362, 0.6961, 0.6295], ["O", 0.5361, 0.1749, 0.6922], ["O", 0.1994, 0.8461, 0.9637], ["O", 0.7598, 0.6348, 0.734], ["O", 0.2797, 0.8238, 0.8524], ["Si", 0.8337, 0.5664, 0.829], ["Si", 0.4402, 0.8228, 0.7351], ["O", 0.946, 0.7653, 0.7717], ["O", 0.3299, 0.6357, 0.6298], ["Si", 0.0492, 0.9115, 0.789], ["O", 0.4125, 0.2979, 0.8092], ["Nd", 0.5525, 0.2039, 0.8291], ["Si", 0.3171, 0.9969, 0.6406], ["O", 0.4814, 0.5011, 0.6287], ["O", 0.1774, 0.9006, 0.8073], ["O", 0.6549, 0.2009, 0.7846], ["O", 0.3357, 0.6526, 0.7361], ["Nd", 0.1336, 0.0905, 0.8512], ["O", 0.3292, 0.5406, 0.9168], ["Si", 0.3838, 0.0376, 0.703], ["Si", 0.4185, 0.4059, 0.7851], ["O", 0.0101, 0.6434, 0.832], ["O", 0.9567, 0.888, 0.8744], ["O", 0.5687, 0.5222, 0.7689], ["Si", 0.2582, 0.7583, 0.9403], ["O", 0.9891, 0.4841, 0.9654], ["O", 0.2325, 0.517, 0.845], ["Si", 0.6507, 0.0949, 0.7608], ["O", 0.4991, 0.1722, 0.9184], ["O", 0.3545, 0.1645, 0.9661], ["Si", 0.6805, 0.1595, 0.6931], ["O", 0.4847, 0.7279, 0.8268], ["O", 0.806, 0.6582, 0.903], ["Si", 0.7592, 0.6459, 0.7709], ["O", 0.7035, 0.6917, 0.6841], ["Nd", 0.3927, 0.7046, 0.8791], ["O", 0.5979, 0.8231, 0.7303], ["Si", 0.8308, 0.7681, 0.7107], ["O", 0.3863, 0.3372, 0.9196], ["Si", 0.84, 0.0073, 0.9531], ["O", 0.18, 0.8501, 0.6279], ["Si", 0.2299, 0.1533, 0.742], ["O", 0.7053, 0.1488, 0.7275], ["O", 0.8244, 0.1465, 0.6291], ["Si", 0.7584, 0.0067, 0.652], ["O", 0.8393, 0.3008, 0.8989], ["O", 0.9682, 0.9555, 0.8129], ["Nd", 0.0244, 0.8677, 0.9242], ["O", 0.4853, 0.51, 0.9633], ["O", 0.7716, 0.544, 0.7963], ["Si", 0.3747, 0.2031, 0.9015], ["O", 0.88, 0.02, 0.6734], ["O", 0.8653, 0.912, 0.7286], ["O", 0.4643, 0.0008, 0.6292], ["O", 0.6436, 0.0186, 0.6737], ["O", 0.1592, 0.1839, 0.7148], ["Si", 0.3256, 0.6053, 0.816], ["Nd", 0.1155, 0.1458, 0.6671], ["Si", 0.7934, 0.7469, 0.8759], ["O", 0.9664, 0.1613, 0.8491], ["O", 0.2103, 0.0706, 0.903], ["O", 0.3373, 0.3174, 0.7547], ["O", 0.777, 0.4067, 0.8422], ["O", 0.6827, 0.332, 0.6298], ["O", 0.1304, 0.0507, 0.7676], ["O", 0.323, 0.1448, 0.6279], ["Nd", 0.7353, 0.928, 0.8279], ["O", 0.2052, 0.3482, 0.9622], ["Nd", 0.8556, 0.4884, 0.9286], ["O", 0.6487, 0.0629, 0.8532], ["Nd", 0.6731, 0.0617, 0.9013], ["O", 0.8579, 0.6758, 0.9631], ["O", 0.1932, 0.3498, 0.6285], ["Si", 0.8223, 0.4023, 0.6517], ["O", 0.9844, 0.0041, 0.966], ["O", 0.3931, 0.8517, 0.9186], ["O", 0.7692, 0.6582, 0.8451], ["O", 0.3259, 0.0812, 0.7308], ["Nd", 0.4521, 0.537, 0.7206], ["Si", 0.3375, 0.4963, 0.643], ["O", 0.6762, 0.8635, 0.6306], ["O", 0.8498, 0.0058, 0.9191], ["Si", 0.4993, 0.1709, 0.9534], ["Si", 0.1816, 0.7651, 0.8243], ["O", 0.8123, 0.5241, 0.6704], ["O", 0.013, 0.0063, 0.6271], ["O", 0.8165, 0.2954, 0.6773], ["O", 0.6737, 0.8004, 0.8749], ["O", 0.2797, 0.0036, 0.6745], ["O", 0.6936, 0.8641, 0.9652], ["O", 0.9683, 0.4745, 0.6312], ["O", 0.4895, 0.9447, 0.7608], ["O", 0.9568, 0.7925, 0.687], ["Si", 0.7414, 0.8928, 0.7516], ["Si", 0.3473, 0.4396, 0.9398], ["O", 0.332, 0.4919, 0.7931], ["O", 0.8357, 0.1494, 0.9656], ["O", 0.3289, 0.4661, 0.6767], ["O", 0.6467, 0.3182, 0.965], ["O", 0.5132, 0.0349, 0.9656], ["Nd", 0.9747, 0.367, 0.857], ["O", 0.3125, 0.6797, 0.9643], ["O", 0.3955, 0.8943, 0.7087], ["O", 0.4135, 0.2239, 0.8677]]}, "structure_after_r2scan": {"lattice_angstrom": [[9.228, 5.328, 0.0], [-9.228, 5.328, 0.0], [0.0, 0.0, 46.135]], "sites_fractional": [["Si", 0.9918, 0.4932, 0.596], ["Si", 0.1632, 0.8309, 0.5928], ["Si", 0.0011, 0.9992, 0.5937], ["Si", 0.1671, 0.3321, 0.5928], ["Si", 0.3311, 0.6607, 0.5951], ["Si", 0.3293, 0.164, 0.5925], ["Si", 0.498, 0.4993, 0.5935], ["Si", 0.6679, 0.8381, 0.5955], ["Si", 0.493, 0.9984, 0.5941], ["Si", 0.6664, 0.3306, 0.5945], ["Si", 0.8322, 0.6708, 0.5946], ["Si", 0.8301, 0.1595, 0.5941], ["C", 0.1626, 0.6608, 0.5824], ["C", 0.3298, 0.9981, 0.5788], ["C", 0.1664, 0.1673, 0.5795], ["C", 0.3323, 0.4987, 0.5793], ["C", 0.4968, 0.8317, 0.5822], ["C", 0.4998, 0.332, 0.5814], ["C", 0.6648, 0.6683, 0.5816], ["C", 0.8328, 0.9977, 0.5798], ["C", 0.6639, 0.1633, 0.581], ["C", 0.8309, 0.5008, 0.5814], ["C", 0.9981, 0.8308, 0.5799], ["C", 0.9972, 0.3304, 0.5816], ["Si", 0.1655, 0.6649, 0.5402], ["Si", 0.3327, 0.9997, 0.5388], ["Si", 0.1666, 0.1668, 0.539], ["Si", 0.3332, 0.4999, 0.539], ["Si", 0.4995, 0.833, 0.5402], ["Si", 0.5001, 0.3331, 0.5397], ["Si", 0.6665, 0.6675, 0.54], ["Si", 0.833, 0.9993, 0.5394], ["Si", 0.6659, 0.1656, 0.5397], ["Si", 0.8332, 0.5006, 0.54], ["Si", 0.9994, 0.8327, 0.5393], ["Si", 0.9994, 0.3327, 0.5399], ["C", 0.1667, 0.5, 0.5259], ["C", 0.3333, 0.8333, 0.5259], ["C", 0.1667, 1.0, 0.5259], ["C", 0.3333, 0.3333, 0.5259], ["C", 0.5, 0.6667, 0.5259], ["C", 0.5, 0.1667, 0.5259], ["C", 0.6667, 0.5, 0.5259], ["C", 0.8333, 0.8333, 0.5259], ["C", 0.6667, 1.0, 0.5259], ["C", 0.8333, 0.3333, 0.5259], ["C", 0.0, 0.6667, 0.5259], ["C", 0.0, 0.1667, 0.5259], ["Si", 0.1667, 0.5, 0.4848], ["Si", 0.3333, 0.8333, 0.4848], ["Si", 0.1667, 1.0, 0.4848], ["Si", 0.3333, 0.3333, 0.4848], ["Si", 0.5, 0.6667, 0.4848], ["Si", 0.5, 0.1667, 0.4848], ["Si", 0.6667, 0.5, 0.4848], ["Si", 0.8333, 0.8333, 0.4848], ["Si", 0.6667, 1.0, 0.4848], ["Si", 0.8333, 0.3333, 0.4848], ["Si", 0.0, 0.6667, 0.4848], ["Si", 0.0, 0.1667, 0.4848], ["C", 0.1667, 0.6667, 0.4712], ["C", 0.3333, 0.0, 0.4712], ["C", 0.1667, 0.1667, 0.4712], ["C", 0.3333, 0.5, 0.4712], ["C", 0.5, 0.8333, 0.4712], ["C", 0.5, 0.3333, 0.4712], ["C", 0.6667, 0.6667, 0.4712], ["C", 0.8333, 0.0, 0.4712], ["C", 0.6667, 0.1667, 0.4712], ["C", 0.8333, 0.5, 0.4712], ["C", 0.0, 0.8333, 0.4712], ["C", 0.0, 0.3333, 0.4712], ["Si", 0.1667, 0.6667, 0.4303], ["Si", 0.3333, 0.0, 0.4303], ["Si", 0.1667, 0.1667, 0.4303], ["Si", 0.3333, 0.5, 0.4303], ["Si", 0.5, 0.8333, 0.4303], ["Si", 0.5, 0.3333, 0.4303], ["Si", 0.6667, 0.6667, 0.4303], ["Si", 0.8333, 0.0, 0.4303], ["Si", 0.6667, 0.1667, 0.4303], ["Si", 0.8333, 0.5, 0.4303], ["Si", 0.0, 0.8333, 0.4303], ["Si", 0.0, 0.3333, 0.4303], ["C", 1.0, 0.5, 0.4167], ["C", 0.1667, 0.8333, 0.4167], ["C", 0.0, 0.0, 0.4167], ["C", 0.1667, 0.3333, 0.4167], ["C", 0.3333, 0.6667, 0.4167], ["C", 0.3333, 0.1667, 0.4167], ["C", 0.5, 0.5, 0.4167], ["C", 0.6667, 0.8333, 0.4167], ["C", 0.5, 1.0, 0.4167], ["C", 0.6667, 0.3333, 0.4167], ["C", 0.8333, 0.6667, 0.4167], ["C", 0.8333, 0.1667, 0.4167], ["Si", 1.0, 0.5, 0.3757], ["Si", 0.1667, 0.8333, 0.3757], ["Si", 0.0, 0.0, 0.3757], ["Si", 0.1667, 0.3333, 0.3757], ["Si", 0.3333, 0.6667, 0.3757], ["Si", 0.3333, 0.1667, 0.3757], ["Si", 0.5, 0.5, 0.3757], ["Si", 0.6667, 0.8333, 0.3757], ["Si", 0.5, 1.0, 0.3757], ["Si", 0.6667, 0.3333, 0.3757], ["Si", 0.8333, 0.6667, 0.3757], ["Si", 0.8333, 0.1667, 0.3757], ["C", 0.1667, 0.6667, 0.362], ["C", 0.3333, 0.0, 0.362], ["C", 0.1667, 0.1667, 0.362], ["C", 0.3333, 0.5, 0.362], ["C", 0.5, 0.8333, 0.362], ["C", 0.5, 0.3333, 0.362], ["C", 0.6667, 0.6667, 0.362], ["C", 0.8333, 0.0, 0.362], ["C", 0.6667, 0.1667, 0.362], ["C", 0.8333, 0.5, 0.362], ["C", 0.0, 0.8333, 0.362], ["C", 0.0, 0.3333, 0.362], ["H", 0.1667, 0.6667, 0.3388], ["H", 0.3333, 0.0, 0.3388], ["H", 0.1667, 0.1667, 0.3388], ["H", 0.3333, 0.5, 0.3388], ["H", 0.5, 0.8333, 0.3388], ["H", 0.5, 0.3333, 0.3388], ["H", 0.6667, 0.6667, 0.3388], ["H", 0.8333, 0.0, 0.3388], ["H", 0.6667, 0.1667, 0.3388], ["H", 0.8333, 0.5, 0.3388], ["H", 0.0, 0.8333, 0.3388], ["H", 0.0, 0.3333, 0.3388], ["Si", 0.9992, 0.4966, 0.9998], ["Si", 0.1728, 0.8352, 0.9994], ["Si", 0.9997, 1.0, 0.0012], ["Si", 0.1735, 0.3372, 0.9977], ["Si", 0.3283, 0.6692, 0.9991], ["Si", 0.3355, 0.1666, 0.0016], ["Si", 0.498, 0.5033, 0.9982], ["Si", 0.6687, 0.835, 0.0005], ["Si", 0.5043, 0.0042, 0.001], ["Si", 0.6674, 0.3353, 0.0011], ["Si", 0.8389, 0.6675, 0.9977], ["Si", 0.8371, 0.1679, 0.0013], ["C", 0.1644, 0.6669, 0.0138], ["C", 0.3362, 0.0006, 0.0144], ["C", 0.1683, 0.1679, 0.0126], ["C", 0.3341, 0.5045, 0.0128], ["C", 0.5002, 0.8343, 0.0125], ["C", 0.5007, 0.3371, 0.0135], ["C", 0.6688, 0.6668, 0.0118], ["C", 0.8345, 0.0003, 0.0151], ["C", 0.6707, 0.17, 0.0141], ["C", 0.8333, 0.5002, 0.0134], ["C", 0.0045, 0.8353, 0.0125], ["C", 0.0052, 0.3327, 0.0132], ["Si", 0.1659, 0.6666, 0.0544], ["Si", 0.3334, 0.9995, 0.0549], ["Si", 0.1667, 0.1671, 0.0543], ["Si", 0.333, 0.5009, 0.0539], ["Si", 0.4996, 0.8332, 0.0542], ["Si", 0.5004, 0.3348, 0.0545], ["Si", 0.6669, 0.6661, 0.0536], ["Si", 0.8336, 0.9999, 0.0552], ["Si", 0.6676, 0.1674, 0.0549], ["Si", 0.833, 0.5001, 0.0543], ["Si", 0.0008, 0.8332, 0.054], ["Si", 0.0017, 0.3333, 0.0542], ["C", 0.1667, 0.5, 0.0681], ["C", 0.3333, 0.8333, 0.0681], ["C", 0.1667, 1.0, 0.0681], ["C", 0.3333, 0.3333, 0.0681], ["C", 0.5, 0.6667, 0.0681], ["C", 0.5, 0.1667, 0.0681], ["C", 0.6667, 0.5, 0.0681], ["C", 0.8333, 0.8333, 0.0681], ["C", 0.6667, 1.0, 0.0681], ["C", 0.8333, 0.3333, 0.0681], ["C", 0.0, 0.6667, 0.0681], ["C", 0.0, 0.1667, 0.0681], ["Si", 0.1667, 0.5, 0.1092], ["Si", 0.3333, 0.8333, 0.1092], ["Si", 0.1667, 1.0, 0.1092], ["Si", 0.3333, 0.3333, 0.1092], ["Si", 0.5, 0.6667, 0.1092], ["Si", 0.5, 0.1667, 0.1092], ["Si", 0.6667, 0.5, 0.1092], ["Si", 0.8333, 0.8333, 0.1092], ["Si", 0.6667, 1.0, 0.1092], ["Si", 0.8333, 0.3333, 0.1092], ["Si", 0.0, 0.6667, 0.1092], ["Si", 0.0, 0.1667, 0.1092], ["C", 0.1667, 0.6667, 0.1228], ["C", 0.3333, 0.0, 0.1228], ["C", 0.1667, 0.1667, 0.1228], ["C", 0.3333, 0.5, 0.1228], ["C", 0.5, 0.8333, 0.1228], ["C", 0.5, 0.3333, 0.1228], ["C", 0.6667, 0.6667, 0.1228], ["C", 0.8333, 0.0, 0.1228], ["C", 0.6667, 0.1667, 0.1228], ["C", 0.8333, 0.5, 0.1228], ["C", 0.0, 0.8333, 0.1228], ["C", 0.0, 0.3333, 0.1228], ["Si", 0.1667, 0.6667, 0.1637], ["Si", 0.3333, 0.0, 0.1637], ["Si", 0.1667, 0.1667, 0.1637], ["Si", 0.3333, 0.5, 0.1637], ["Si", 0.5, 0.8333, 0.1637], ["Si", 0.5, 0.3333, 0.1637], ["Si", 0.6667, 0.6667, 0.1637], ["Si", 0.8333, 0.0, 0.1637], ["Si", 0.6667, 0.1667, 0.1637], ["Si", 0.8333, 0.5, 0.1637], ["Si", 0.0, 0.8333, 0.1637], ["Si", 0.0, 0.3333, 0.1637], ["C", 1.0, 0.5, 0.1773], ["C", 0.1667, 0.8333, 0.1773], ["C", 0.0, 0.0, 0.1773], ["C", 0.1667, 0.3333, 0.1773], ["C", 0.3333, 0.6667, 0.1773], ["C", 0.3333, 0.1667, 0.1773], ["C", 0.5, 0.5, 0.1773], ["C", 0.6667, 0.8333, 0.1773], ["C", 0.5, 1.0, 0.1773], ["C", 0.6667, 0.3333, 0.1773], ["C", 0.8333, 0.6667, 0.1773], ["C", 0.8333, 0.1667, 0.1773], ["Si", 1.0, 0.5, 0.2183], ["Si", 0.1667, 0.8333, 0.2183], ["Si", 0.0, 0.0, 0.2183], ["Si", 0.1667, 0.3333, 0.2183], ["Si", 0.3333, 0.6667, 0.2183], ["Si", 0.3333, 0.1667, 0.2183], ["Si", 0.5, 0.5, 0.2183], ["Si", 0.6667, 0.8333, 0.2183], ["Si", 0.5, 1.0, 0.2183], ["Si", 0.6667, 0.3333, 0.2183], ["Si", 0.8333, 0.6667, 0.2183], ["Si", 0.8333, 0.1667, 0.2183], ["C", 0.1667, 0.6667, 0.232], ["C", 0.3333, 0.0, 0.232], ["C", 0.1667, 0.1667, 0.232], ["C", 0.3333, 0.5, 0.232], ["C", 0.5, 0.8333, 0.232], ["C", 0.5, 0.3333, 0.232], ["C", 0.6667, 0.6667, 0.232], ["C", 0.8333, 0.0, 0.232], ["C", 0.6667, 0.1667, 0.232], ["C", 0.8333, 0.5, 0.232], ["C", 0.0, 0.8333, 0.232], ["C", 0.0, 0.3333, 0.232], ["H", 0.1667, 0.6667, 0.2552], ["H", 0.3333, 0.0, 0.2552], ["H", 0.1667, 0.1667, 0.2552], ["H", 0.3333, 0.5, 0.2552], ["H", 0.5, 0.8333, 0.2552], ["H", 0.5, 0.3333, 0.2552], ["H", 0.6667, 0.6667, 0.2552], ["H", 0.8333, 0.0, 0.2552], ["H", 0.6667, 0.1667, 0.2552], ["H", 0.8333, 0.5, 0.2552], ["H", 0.0, 0.8333, 0.2552], ["H", 0.0, 0.3333, 0.2552], ["O", 0.7473, 0.0173, 0.7715], ["O", 0.1028, 0.677, 0.921], ["O", 0.7086, 0.7688, 0.7793], ["Si", 0.8215, 0.6723, 0.6646], ["O", 0.2187, 0.6517, 0.8033], ["O", 0.8334, 0.6912, 0.6301], ["O", 0.5314, 0.1642, 0.6935], ["O", 0.1967, 0.8453, 0.9632], ["O", 0.7435, 0.6268, 0.7343], ["O", 0.2531, 0.7863, 0.8541], ["Si", 0.8126, 0.5384, 0.8287], ["Si", 0.4306, 0.8085, 0.7348], ["O", 0.9302, 0.7499, 0.7725], ["O", 0.3291, 0.6311, 0.6307], ["Si", 0.0377, 0.8937, 0.7903], ["O", 0.4064, 0.275, 0.8069], ["Nd", 0.5307, 0.1779, 0.8293], ["Si", 0.3154, 0.9946, 0.641], ["O", 0.4804, 0.4973, 0.629], ["O", 0.1593, 0.8714, 0.8088], ["O", 0.6364, 0.182, 0.7858], ["O", 0.3281, 0.638, 0.736], ["Nd", 0.1053, 0.0649, 0.8541], ["O", 0.3213, 0.5314, 0.917], ["Si", 0.3781, 0.026, 0.7036], ["Si", 0.404, 0.3847, 0.7844], ["O", 0.9884, 0.6075, 0.8319], ["O", 0.9401, 0.8623, 0.8765], ["O", 0.5521, 0.5104, 0.7686], ["Si", 0.2546, 0.7557, 0.9399], ["O", 0.9882, 0.4773, 0.9657], ["O", 0.2134, 0.4913, 0.8471], ["Si", 0.6377, 0.0803, 0.7616], ["O", 0.4887, 0.1615, 0.9177], ["O", 0.3547, 0.1635, 0.9661], ["Si", 0.6777, 0.1516, 0.6941], ["O", 0.4667, 0.7011, 0.8284], ["O", 0.7911, 0.6348, 0.9049], ["Si", 0.7438, 0.6327, 0.7715], ["O", 0.696, 0.6871, 0.6843], ["Nd", 0.382, 0.6887, 0.879], ["O", 0.5895, 0.8097, 0.731], ["Si", 0.8218, 0.7626, 0.7113], ["O", 0.3719, 0.3226, 0.9188], ["Si", 0.8331, 0.0032, 0.9524], ["O", 0.1793, 0.8478, 0.6283], ["Si", 0.2186, 0.1325, 0.7422], ["O", 0.7, 0.1385, 0.7287], ["O", 0.8221, 0.1445, 0.6294], ["Si", 0.7607, 0.0053, 0.6524], ["O", 0.8283, 0.2938, 0.8983], ["O", 0.9568, 0.9369, 0.8147], ["Nd", 0.0076, 0.846, 0.9258], ["O", 0.4796, 0.5004, 0.9627], ["O", 0.7525, 0.5266, 0.7963], ["Si", 0.3559, 0.1841, 0.9014], ["O", 0.8841, 0.0223, 0.6738], ["O", 0.8557, 0.9033, 0.7304], ["O", 0.463, 0.9996, 0.6296], ["O", 0.6438, 0.0123, 0.6745], ["O", 0.1418, 0.1476, 0.7144], ["Si", 0.3075, 0.5769, 0.8177], ["Nd", 0.1193, 0.1467, 0.6666], ["Si", 0.7771, 0.7201, 0.8773], ["O", 0.9371, 0.1341, 0.8508], ["O", 0.193, 0.0511, 0.9049], ["O", 0.3232, 0.3025, 0.7532], ["O", 0.7527, 0.3755, 0.8409], ["O", 0.6789, 0.3277, 0.63], ["O", 0.1246, 0.0341, 0.7692], ["O", 0.32, 0.1423, 0.6285], ["Nd", 0.717, 0.9014, 0.8296], ["O", 0.2, 0.3419, 0.9623], ["Nd", 0.8561, 0.478, 0.9295], ["O", 0.6178, 0.0287, 0.8532], ["Nd", 0.6599, 0.0525, 0.9006], ["O", 0.8576, 0.6681, 0.9631], ["O", 0.1917, 0.3455, 0.629], ["Si", 0.8172, 0.3968, 0.6521], ["O", 0.9769, 0.9959, 0.9649], ["O", 0.3886, 0.8441, 0.9176], ["O", 0.7549, 0.6309, 0.8467], ["O", 0.321, 0.0653, 0.7322], ["Nd", 0.4512, 0.531, 0.7212], ["Si", 0.337, 0.4913, 0.6436], ["O", 0.6778, 0.8621, 0.631], ["O", 0.8327, 0.9993, 0.9184], ["Si", 0.4965, 0.1671, 0.9528], ["Si", 0.1606, 0.7337, 0.8252], ["O", 0.8043, 0.5171, 0.6709], ["O", 0.0136, 0.004, 0.6276], ["O", 0.8106, 0.2897, 0.6779], ["O", 0.6578, 0.7742, 0.8753], ["O", 0.2772, 0.0006, 0.6749], ["O", 0.6891, 0.8604, 0.9653], ["O", 0.9637, 0.4704, 0.6317], ["O", 0.4772, 0.9292, 0.7605], ["O", 0.9483, 0.7837, 0.6882], ["Si", 0.73, 0.8801, 0.7532], ["Si", 0.3402, 0.4292, 0.9395], ["O", 0.3135, 0.4625, 0.7952], ["O", 0.8346, 0.1467, 0.9656], ["O", 0.3278, 0.4537, 0.6771], ["O", 0.646, 0.3148, 0.9641], ["O", 0.5108, 0.0318, 0.9652], ["Nd", 0.955, 0.3473, 0.8561], ["O", 0.3105, 0.6796, 0.9642], ["O", 0.3888, 0.881, 0.7081], ["O", 0.3838, 0.1964, 0.8671]]}, "definitions": "The barrier for holes is the channel's valence edge less the insulator's, and that for electrons is the insulator's conduction edge less the channel's. By our own rule, the glass's valence edge passes over one filled level for every 20 anions, which in oxides usually puts it 0.2 to 0.7 eV under the highest, and with nitrogen can put it further. Its conduction edge passes over up to as many empty levels that are spread over fewer than ten atoms.", "run_times": ["r²SCAN and HSE06 on the channel's crystal in our DFT code (8 atoms): 8 s on 16 vCPUs (Intel Xeon).", "melt, quench and vibrations of the glass with PET-MAD, 6 runs (114 atoms): 889 to 2,690 s each on 4 vCPUs (AMD EPYC, Intel Xeon).", "r²SCAN relaxation of the glass in our DFT code, 6 runs (114 atoms): 213 to 522 s each on 16 vCPUs (AMD EPYC, Intel Xeon).", "levels of the glass in our DFT code, once with HSE06 and twice with dielectric-dependent PBE0, 6 runs (114 atoms): 243 to 444 s each on 16 vCPUs (AMD EPYC, Intel Xeon).", "melt and quench of the insulator on the channel with PET-MAD, 10 runs (277 atoms): 1,425 to 2,249 s each on 16 vCPUs (AMD EPYC).", "r²SCAN relaxation of the stack in our DFT code, 10 runs (373 atoms): 254 to 602 s each on 16 vCPUs (Intel Xeon)."]}